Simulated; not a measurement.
{"formula": "BaCa2WN4", "space_group": "Pmn2_1", "property": "relaxed structure and formation energy", "method": {"name": "r²SCAN", "program": "dft", "known_error": "On compounds other than oxides and halides in our tests, it missed measured formation enthalpies by 0.06 eV per atom and volumes by 1.6% on average. Its competing phases and elements may have used any of our builds. Put on one zero, their energies agreed within 0.13 meV per atom in nine of ten, but about one magnetic run in fifty ended in another state."}, "notes": ["A learned potential took the relaxation's first steps, and DFT finished it. No distortion of lower symmetry was looked for, except any that an order of spins or orbitals brings, so the crystal may be unstable against one.", "The values with spin–orbit coupling rest on a further run, with no atom moved. All the others leave it out.", "The hull is built from a list of measured and predicted phases of these elements, in the same method. Most of those were relaxed by a learned potential and then loosely by DFT, which in a few left the potential's cell as it was.", "In our tests the cohesive energies of 22 transition metals missed by 0.4 eV per atom on average, and a compound carries its elements' errors in proportion.", "A label such as N1 counts that element's sites, in the structure's order.", "The formation energy is relative to bcc Ba, fcc Ca, bcc W and N₂ molecules.", "The gap in r²SCAN is typically 20 to 30% too narrow, by our tests."], "values": {"formation_energy_eV_per_atom": -1.204, "energy_above_hull_meV_per_atom": 44, "cohesive_energy_eV_per_atom": 5.37, "band_gap_eV": 2.97, "gap_is_direct": false, "least_direct_gap_eV": 3.01, "density_g_per_cm3": 5.15, "volume_Å3_per_atom": 18.42, "magnetic_order": "none", "formation_energy_with_spin_orbit_eV_per_atom": -1.198, "band_gap_with_spin_orbit_eV": 2.96, "least_direct_gap_with_spin_orbit_eV": 3.01, "dimensions_of_bonding": 3, "is_polar": true, "nearest_neighbours_Å": {"W–N": 1.87, "Ca–N": 2.34, "Ba–N": 2.63}, "neighbours": {"Ba": "5 N at 2.63 to 3.04 Å [distorted BaN₅ trigonal bipyramid]", "Ca": "4 N at 2.34 to 2.42 Å [CaN₄ tetrahedron, angles 102 to 121°]", "W": "4 N (1 at 1.87, 2 at 1.88 and 1 at 1.89 Å) [WN₄ tetrahedron, angles 105 to 112°]", "N1": "1 W at 1.89 Å, 2 Ca at 2.42 Å and 2 Ba at 2.86 and 3.04 Å", "N2": "1 W at 1.87 Å, 2 Ca at 2.34 Å and 1 Ba at 2.63 Å", "N3": "1 W at 1.88 Å, 2 Ca at 2.35 and 2.36 Å and 1 Ba at 2.70 Å"}, "shortest_distances_of_other_pairs_Å": {"Ba–W": 3.55, "Ca–W": 3.59, "Ba–Ca": 3.63, "Ca–Ca": 3.65}, "lowest_mixture_of_other_formulas": [{"formula": "Ca3WN4", "space_group": "Pmn2_1", "share_of_atoms": 0.5, "formation_energy_eV_per_atom": -1.278, "structure_is_from": "OQMD"}, {"formula": "Ba2CaWN4", "space_group": "Pbca", "share_of_atoms": 0.5, "formation_energy_eV_per_atom": -1.212, "structure_is_by_analogy": true}], "energy_above_that_mixture_meV_per_atom": 41}, "structure": {"cell": {"a": 7.958, "b": 6.322, "c": 5.859}, "sites": [["Ba", "2a", 0, 0.1558, 0], ["Ca", "4b", 0.2452, 0.3281, 0.4891], ["W", "2a", 0, 0.8058, 0.4744], ["N", "2a", 0, 0.102, 0.5149], ["N", "2a", 0, 0.766, 0.1588], ["N", "4b", 0.195, 0.6808, 0.5943]], "relaxed_in": "r²SCAN", "before_relaxation": {"source": "a calculated one from the Alexandria database", "space_group": "Pmn2_1", "cell": {"a": 7.964, "b": 6.407, "c": 5.921}, "sites": [["Ba", "2a", 0, 0.1514, 0], ["Ca", "4b", 0.245, 0.33, 0.4878], ["W", "2a", 0, 0.8057, 0.4744], ["N", "2a", 0, 0.1013, 0.5153], ["N", "2a", 0, 0.7644, 0.159], ["N", "4b", 0.1958, 0.6797, 0.5949]]}}, "notes_on_the_results": {"notes": ["Through its 5 N, Ba shares edges with 2 Ca and 1 W, and corners with 2 Ba (Ba–N–Ba 167°), 6 Ca and 3 W. Through its 4 N, Ca shares an edge with 1 Ba, and corners with 3 Ba, 4 Ca (Ca–N–Ca 102 to 121°) and 4 W. Through its 4 N, W shares an edge with 1 Ba, and corners with 3 Ba and 8 Ca.", "The crystal lies 44 meV per atom above another structure of this formula, one from the Materials Project in space group Pbca. That structure has a formation energy of −1.249 eV per atom and 17.4 Å³ per atom, and is listed with 64 atoms in its primitive cell. On its own mesh of k-points, that structure's gap is 3.0 eV in r²SCAN.", "The Ba₂CaWN₄ in the mixture lies 12 meV per atom below a measured form, which is in space group Fddd (COD 8101305).", "No moments survive from a start with parallel spins.", "The band gap is indirect, from the zone-boundary point k = (0, 0.5, 0) to Γ. The least direct gap lies at the zone-boundary point k = (0, 0.5, 0). Here k is in the reciprocal axes of the conventional cell."]}, "run_times": {"relaxation_and_ground_state": ["The learned potential PET-MAD, first guess at the structure, which DFT may not use (16 atoms): 16 s on 4 vCPUs (AMD EPYC).", "r²SCAN single point, 3 runs (16 atoms): from 11 s (24 k-points) to 25 s (144 k-points) on 4 vCPUs (AMD EPYC), summing to 56 s.", "r²SCAN relaxation (16 atoms, 36 k-points, 5 steps): 19 s on 4 vCPUs (AMD EPYC).", "r²SCAN single point with band energies (16 atoms, 36 k-points, bands at 73 k-points): 11 s on 16 vCPUs (AMD EPYC).", "r²SCAN single point with band energies (16 atoms, 36 k-points, bands at 16 k-points): 22 s on 4 vCPUs (AMD EPYC).", "r²SCAN+SOC single point with band energies (16 atoms, 24 k-points, bands at 12 k-points): 17 s on 16 vCPUs (AMD EPYC).", "Together these used 15 vCPU-minutes."]}}